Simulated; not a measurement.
{"formula": "AgCuZnGeTe4", "space_group": "I-4", "property": "band gap", "method": {"name": "HSE06, without phonons or spin–orbit coupling, but for the values that name the coupling", "program": "dft", "known_error": "In our tests on 80 compounds of Cu or Ag, HSE06 missed the measured gap by 0.35 eV on average, and was usually too narrow."}, "notes": ["The change that spin–orbit coupling makes to the gap is from HSE06 made self-consistent with it.", "Coordinates of k are in the reciprocal axes of the conventional cell.", "The remaining notes are on the crystal's structure and ground state.", "r²SCAN+rVV10 puts Cu's and Ag's filled d levels too high, so such a compound's gap is typically 0.6 to 1.1 eV too narrow, and can close."], "caution": "Some of these results are doubtful; see the notes after them.", "structure": {"cell": {"a": 6.097, "c": 12.206}, "sites": [["Ag", "2a", 0, 0, 0], ["Cu", "2b", 0, 0, 0.5], ["Zn", "2c", 0, 0.5, 0.25], ["Ge", "2d", 0, 0.5, 0.75], ["Te", "8g", 0.2345, 0.2393, 0.6236]], "relaxed_in": "r²SCAN+rVV10", "starting_structure": "a calculated one from the Open Quantum Materials Database"}, "values": {"band_gap_eV": 0.36, "gap_type": "indirect, but nearly direct", "valence_top_at": "Γ", "conduction_bottom_at": "zone-boundary point k = (0.5, 0.5, 0)", "least_direct_gap_eV": 0.38, "least_direct_gap_at": "Γ", "band_gap_with_spin_orbit_eV": 0.13, "gap_type_with_spin_orbit": "direct, or nearly so", "least_direct_gap_with_spin_orbit_eV": 0.13}, "ground_state": {"method": "r²SCAN+rVV10", "program": "dft", "energy_above_hull_meV_per_atom": 25, "band_gap_eV": 0.0, "band_gap_with_spin_orbit_eV": 0.0, "magnetic_order": "none"}, "notes_on_the_results": {"notes": ["In so narrow a gap the coupling may have inverted the bands, which this calculation doesn't check."]}, "run_times": {"this_property": ["HSE06 single point with band energies, 3 runs (8 atoms, 75 k-points): from 74 s (bands at 2 k-points) to 90 s (bands at 3 k-points) on 16 vCPUs (AMD EPYC), summing to 4.0 min.", "HSE06 single point (8 atoms, 75 k-points): 51 s on 16 vCPUs (AMD EPYC).", "HSE06+SOC single point with band energies, 4 runs (8 atoms, 75 k-points): from 5.8 min (bands at 2 k-points) to 7.5 min (bands at 3 k-points) on 32 vCPUs (Intel Xeon), summing to 25 min.", "Together these used 15 vCPU-hours."]}}